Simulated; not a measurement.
{"formula": "VRh5", "space_group": "Cmmm", "property": "magnetic ground state among collinear orders", "method": {"name": "r²SCAN", "program": "dft", "known_error": "On metals of V to Ni other than oxides and halides in our tests, it told rightly whether a magnet has a net moment or is an antiferromagnet in 82 of 96, made strong magnets' net moments 14% too large on average, and gave moments to 13 of 22 that have no magnetic order. Its competing phases and elements may have used any of our builds. Put on one zero, their energies agreed within 0.13 meV per atom in nine of ten, but about one magnetic run in fifty ended in another state."}, "structure": {"cell": {"a": 3.786, "b": 11.286, "c": 3.803}, "sites": [["V", "2a", 0, 0, 0], ["Rh", "2c", 0.5, 0, 0.5], ["Rh", "4i", 0, 0.3395, 0], ["Rh", "4j", 0, 0.1642, 0.5]], "relaxed_in": "r²SCAN", "starting_structure": "a calculated one from the Open Quantum Materials Database"}, "values": {"magnetic_order": "none", "kind_of_order_is_decided_in_this_method": true, "net_moment_μB_per_formula_unit": 0.0}, "ground_state": {"method": "r²SCAN", "program": "dft", "energy_above_hull_meV_per_atom": 0}, "notes_on_the_results": {"notes": ["No lower state came from starting with parallel spins."]}}